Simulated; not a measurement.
{"series": "Capture at the levels of Al_Ga–O_i in crystalline InGaZnO₄, with Ga and Zn ordered in rows", "what_changes": "the charge", "about": "These values are gathered from the members' own records, and the series may have further members that aren't given here. A pair of members is compared in the methods that have both. The methods disagree on it if two put it in opposite orders, each by more than any stated margin, and it's otherwise too close to tell if one is within that margin. Signs are counted likewise. A percentage is null where the mean size is within the margin. Agreement between methods doesn't show that they're right.", "quantities": [{"quantity": "the level above the valence band, in eV", "methods_and_checks": ["DFT, in supercells of 120 to 224 sites, with the screened hybrid HSE06, r²SCAN with 1/ε∞ of exact exchange (DD-r²SCAN), the middle-range hybrid HISS and plain r²SCAN. Each has its own band edges and its own curves, along the line between the two charges' minima. A small v is a vacancy. HSE06's levels passed their lab check, missing 55 measured ones, mostly in Si, Ge and GaN, by 0.13 eV on average (10% of the gap), while HISS's and r²SCAN's failed it. HSE06's differences within a host missed by 0.14 eV, nearly their own mean size, its only three in oxides were about 0.4 eV too shallow, and no gate oxide or silicon nitride was checked."], "members": [{"member": "(+2/+1)", "note": "Its own record has further notes. It's outside the gap in r²SCAN.", "HSE06": 0.44, "DD-r²SCAN": 0.85, "HISS": 0.94, "r²SCAN": -0.62}, {"member": "(+1/0)", "note": "It's outside the gap in r²SCAN.", "HSE06": 0.74, "DD-r²SCAN": 1.27, "HISS": 1.19, "r²SCAN": -0.14}, {"member": "(-1/-2)", "note": "-1 is never the stable charge. Its own record has further notes.", "HSE06": 2.38, "DD-r²SCAN": 3.01, "HISS": 2.92, "r²SCAN": 1.53}], "agreement": {"margin": 0.03, "all methods": {"on_each_pair's_order": {"agree": 3, "disagree": 0}}, "DD-r²SCAN against HSE06": {"on_each_member's_sign": {"agree": 3, "disagree": 0}, "on_each_pair's_order": {"agree": 3, "disagree": 0}, "mean_difference": 0.523, "mean_absolute_difference_as_percent_of_the_mean_size": 44.1, "mean_absolute_difference_in_changes_between_members_as_percent_of_their_mean_size": 11.3}, "HISS against HSE06": {"on_each_member's_sign": {"agree": 3, "disagree": 0}, "on_each_pair's_order": {"agree": 3, "disagree": 0}, "mean_difference": 0.497, "mean_absolute_difference_as_percent_of_the_mean_size": 41.9, "mean_absolute_difference_in_changes_between_members_as_percent_of_their_mean_size": 4.6}, "r²SCAN against HSE06": {"on_each_pair's_order": {"agree": 3, "disagree": 0}, "mean_difference": -0.93, "mean_absolute_difference_as_percent_of_the_mean_size": 78.4, "mean_absolute_difference_in_changes_between_members_as_percent_of_their_mean_size": 10.8}}}, {"quantity": "the mean of the two charges' relaxation energies, in eV", "methods_and_checks": ["DFT, in supercells of 120 to 224 sites, with the screened hybrid HSE06, r²SCAN with 1/ε∞ of exact exchange (DD-r²SCAN), the middle-range hybrid HISS and plain r²SCAN. Each has its own band edges and its own curves, along the line between the two charges' minima. A small v is a vacancy. These missed their lab check: 20 in HSE06, mostly in GaN, were too large by 0.17 eV on average (53% of their mean), as an offset and not a factor, though changes within a host were good to 28%."], "members": [{"member": "(+2/+1)", "note": "Its own record has further notes. HSE06's, DD-r²SCAN's, HISS's and r²SCAN's rest on an extended curve. In HISS the relaxation energy of Al_Ga–O_i(+2) is from a calculated point that the curves leave out, where the carrier has partly spread.", "HSE06": 3.31, "DD-r²SCAN": 3.68}, {"member": "(+1/0)", "note": "HSE06's, DD-r²SCAN's and r²SCAN's rest on an extended curve.", "HSE06": 1.35, "DD-r²SCAN": 1.47, "HISS": 1.55}, {"member": "(-1/-2)", "note": "-1 is never the stable charge. Its own record has further notes.", "HSE06": 1.6, "DD-r²SCAN": 1.72, "HISS": 1.85}]}, {"quantity": "the classical barrier to capturing an electron, in eV, where the level is in the gap and the curves give one under 2.5", "methods_and_checks": ["DFT, in supercells of 120 to 224 sites, with the screened hybrid HSE06, r²SCAN with 1/ε∞ of exact exchange (DD-r²SCAN), the middle-range hybrid HISS and plain r²SCAN. Each has its own band edges and its own curves, along the line between the two charges' minima. A small v is a vacancy. These missed their lab check: half of 16 in HSE06 were 0.12 to 2.3 eV where the measured activation energy is under 0.09, so a high one doesn't show that the real capture is slow."], "members": [{"member": "(+2/+1)", "note": "Its own record has further notes. HSE06's is 0.2 to 0.4, by where the extension begins."}, {"member": "(+1/0)", "HSE06": 0.09}, {"member": "(-1/-2)", "note": "-1 is never the stable charge. Its own record has further notes."}]}, {"quantity": "the classical barrier to capturing a hole, in eV, where the level is in the gap and the curves give one under 2.5", "methods_and_checks": ["DFT, in supercells of 120 to 224 sites, with the screened hybrid HSE06, r²SCAN with 1/ε∞ of exact exchange (DD-r²SCAN), the middle-range hybrid HISS and plain r²SCAN. Each has its own band edges and its own curves, along the line between the two charges' minima. A small v is a vacancy. These missed their lab check: half of 16 in HSE06 were 0.12 to 2.3 eV where the measured activation energy is under 0.09, so a high one doesn't show that the real capture is slow."], "members": [{"member": "(+2/+1)", "note": "Its own record has further notes."}, {"member": "(+1/0)", "note": "HSE06's and DD-r²SCAN's rest on an extended curve.", "HSE06": 0.05, "DD-r²SCAN": 0.0, "HISS": 0.01}, {"member": "(-1/-2)", "note": "-1 is never the stable charge. Its own record has further notes. HSE06's, DD-r²SCAN's, HISS's and r²SCAN's rest on an extended curve."}]}]}